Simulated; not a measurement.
{"formula": "Sr8Al7", "space_group": "P2_13", "property": "pair of antisites", "of": {"defect": "Al and Sr on each other's sites", "ends_as": "another defect, in which an exchanged atom lies far from the site that it was given", "charge": 0}, "method": {"name": "r²SCAN supercell, relaxed in a fixed cell", "program": "dft", "known_error": "It wasn't checked against measurement; in our tests larger cells changed it by up to 0.52 eV, and may change it by more where the two atoms aren't neighbours or leave their sites."}, "notes": ["Two nearby atoms of unlike elements, from among Al and Sr, were exchanged in a ferromagnetic supercell of 60 atoms that repeats every 12.8 Å, and all atoms were relaxed in the fixed cell.", "An element's sites are numbered in the order in which the structure lists them."], "caution": "Some of these results are doubtful; see the notes after them.", "values": {"energy_to_exchange_two_nearby_atoms_eV": 2.39}, "structure": {"cell": {"a": 12.759}, "sites": [["Sr", "4a", 0.065, 0.065, 0.065], ["Sr", "4a", 0.4366, 0.4366, 0.4366], ["Sr", "12b", 0.0467, 0.7719, 0.6877], ["Sr", "12b", 0.051, 0.7554, 0.1919], ["Al", "4a", 0.8193, 0.8193, 0.8193], ["Al", "12b", 0.0004, 0.3314, 0.0629], ["Al", "12b", 0.0052, 0.3263, 0.5583]], "relaxed_in": "r²SCAN", "starting_structure": "a calculated one from the Materials Project"}, "ground_state": {"method": "r²SCAN", "program": "dft", "energy_above_hull_meV_per_atom": 0, "magnetic_order": "ferromagnetic", "kind_of_order_is_decided_in_this_method": false}, "notes_on_the_results": {"notes": ["The cheapest pair that stays exchanged is Al2–Sr4 (3.34 Å), whose exchange takes 2.39 eV.", "The exchanged Sr ends 1.7 Å from the site that it was given, so the energy is that of what the swap turns into, and not of a plain pair of antisites. The distances that shorten by 0.4 Å or more, to under 3.6 Å, are 1 Al–Sr from 4.21 to 3.22 Å, 1 Al–Sr from 4.08 to 3.52 Å, 2 Al–Sr from 4.23 to 3.55 Å, 1 Al–Al from 3.40 to 2.71 Å and 1 Al–Al from 3.56 to 2.87 Å. In all, 2 Sr and 1 Al move by 0.6 to 1.7 Å.", "It changes the crystal's net moment by −5.92 μB.", "A learned potential (PET-OMat) finds that Al2–Sr4 (3.34 Å) goes back, so DFT started that pair from the undistorted crystal. Also relaxed: Al3–Sr2 (3.47 Å), 0.31 eV higher; Al1–Sr4 (5.66 Å), 0.33 eV higher; Al3–Sr3 (3.38 Å), 0.41 eV higher; Al3–Sr3 (3.61 Å), 0.73 eV higher; Al2–Sr4 (4.81 Å) from a pushed guess, 1.13 eV higher; Al2–Sr3 (5.40 Å), 1.15 eV higher; Al2–Sr4 (4.81 Å) from its first guess, 1.18 eV higher; Al3–Sr4 (4.49 Å), 1.26 eV higher; Al2–Sr2 (7.45 Å), 1.26 eV higher; Al3–Sr4 (4.93 Å), 1.30 eV higher; Al2–Sr3 (6.01 Å), 1.32 eV higher; Al2–Sr3 (6.05 Å), 1.36 eV higher; and 2 more. Part of that comparison is only on the relaxation's coarser k-points. Al2–Sr4 (3.60 Å), Al1–Sr4 (3.56 Å), Al3–Sr1 (3.54 Å), Al1–Sr3 (3.41 Å), Al2–Sr4 (3.58 Å), Al2–Sr3 (3.54 Å), Al2–Sr1 (3.50 Å), Al2–Sr2 (3.46 Å), Al3–Sr4 (3.40 Å), Al3–Sr3 (3.54 Å), Al2–Sr3 (3.34 Å), Al2–Sr3 (6.14 Å), Al2–Sr2 (7.28 Å) and another Al2–Sr2 (7.28 Å) don't count, since on relaxing one of the two atoms goes back to its own site, or to another site of its element, or a like atom takes the site that it left. But the exchange of Al2–Sr4 (3.60 Å) then leaves another defect, with an atom of Al 3.3 Å from the nearest Al site. That takes only about 1.1 eV, on the relaxation's k-points and with no further check, so the crystal may disorder more easily than its swap suggests. Further pairs were relaxed only with that potential, which puts Al1–Sr2 (4.75 Å), Al1–Sr1 (5.43 Å), Al3–Sr1 (7.42 Å) and Al3–Sr1 (7.52 Å) higher, though it can misrank them, but can't rule out Al2–Sr4 (5.51 Å), Al1–Sr3 (6.02 Å), Al2–Sr1 (5.94 Å) and 3 more.", "The remaining notes are on the crystal's structure and ground state.", "The magnetic order is undecided, since a rougher run with opposed spins, which are slight within the atomic spheres, ended near or below parallel spins and wasn't followed up. DFT often gives a metal weak moments that the real one lacks, so this one's may not be real."]}, "run_times": {"this_property": ["The learned potential PET-OMat, relaxations of a supercell with an antisite pair, 2 runs (60 atoms): 54 s (18 defect positions) and 2.1 min (20 defect positions) on 16 vCPUs.", "r²SCAN relaxation in a fixed cell, 30 runs (60 atoms, 3×3×3 k-mesh, spin-polarised): from 5.2 min (6 steps) to 56 min (46 steps) on 16 vCPUs (AMD EPYC), summing to 9.8 h.", "r²SCAN single point, 4 runs (60 atoms, spin-polarised): from 52 s (3×3×3 k-mesh) to 19 min (5×5×5 k-mesh) on 16 vCPUs (AMD EPYC), summing to 36 min.", "Together these used 168 vCPU-hours.", "Its runs, timed or not, include those on the perfect crystal."]}}